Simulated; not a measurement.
{"formula": "Mg2SnO4", "space_group": "Pbam", "property": "Seebeck coefficient against doping and temperature", "of": {"carriers": "electrons"}, "method": {"name": "Boltzmann equation at a constant relaxation time, on r²SCAN's bands with spin–orbit coupling", "program": "The DFT code and BoltzTraP2 26.3.1", "known_error": "In our only tests with gaps over 1 eV in r²SCAN, on three oxides and TiCoSb, whose gaps reach 2.2 eV, it fell short of all 14 measured coefficients, typically by a third. Our checks add no k-points between the lines that a note describes, so a value can occasionally be off by several times what they show, above all where many bands cross near an edge, as in a supercell."}, "notes": ["Each mass is that of one parabolic band with as many electrons and the same conductivity or Seebeck coefficient.", "The values without an axis are for grains of all orientations side by side.", "While one sign of carrier conducts, the coefficient depends on how the relaxation time changes with energy, and not on its length. The second set of values has scattering in proportion to the density of states, which in doped crystals missed measurements by more, nearly always falling short, and sometimes had the wrong sign.", "The highest power factor is sought among the dopings of 10¹⁷ to 10²¹ per cm³ that give the coefficient the carriers' own sign, and leave the Fermi level within 0.5 eV of the gap.", "Doping only moves the Fermi level in the static crystal's bands, which is crude at 10²¹ per cm³. Phonon drag and polarons are left out, and whether the crystal can be so doped or so heated isn't calculated.", "The remaining notes are on the crystal's structure and ground state.", "The gap in r²SCAN is typically 20 to 30% too narrow, by our tests."], "caution": "The crystal's structure or ground state is in some doubt; see the notes after the results.", "structure": {"cell": {"a": 5.149, "b": 9.828, "c": 3.069}, "sites": [["Mg", "4g", 0.0191, 0.288, 0], ["Sn", "2b", 0, 0, 0.5], ["O", "4g", 0.2097, 0.0886, 0], ["O", "4h", 0.2196, 0.8243, 0.5]], "relaxed_in": "r²SCAN", "starting_structure": "a calculated one from the Alexandria database"}, "values": {"net_doping_per_cm3": [1e+18, 1e+19, 1e+20, 1e+21], "seebeck_coefficient_microvolt_per_K": {"300 K": [-352, -167, -47, null], "600 K": [-442, -249, -90, null], "900 K": [-496, -300, -127, null]}, "seebeck_coefficient_with_scattering_by_density_of_states_microvolt_per_K": {"300 K": [-308, -129, -28, null], "600 K": [-394, -204, -57, null], "900 K": [-446, -251, -86, null]}, "seebeck_coefficient_by_axis_microvolt_per_K": {"a": {"300 K": [-352, -167, -47, null], "600 K": [-442, -248, -90, null], "900 K": [-495, -300, -126, null]}, "b": {"300 K": [-352, null, -47, null], "600 K": [-442, -249, -90, null], "900 K": [-496, -300, -126, null]}, "c": {"300 K": [null, -167, -48, null], "600 K": [-443, -250, -91, null], "900 K": [-497, -301, -128, null]}}, "conductivity_over_relaxation_time_1e18_per_ohm_m_s": {"300 K": [0.084, 0.83, 7.7, null], "600 K": [0.081, 0.8, 7.6, null], "900 K": [0.078, 0.78, 7.4, null]}, "conductivity_over_relaxation_time_by_axis_1e18_per_ohm_m_s": {"a": {"300 K": [0.072, 0.71, 6.5, null], "600 K": [0.069, 0.69, 6.4, null], "900 K": [0.067, 0.66, 6.3, null]}, "b": {"300 K": [0.09, null, 8.2, null], "600 K": [0.087, 0.86, 8.1, null], "900 K": [0.084, 0.83, 7.9, null]}, "c": {"300 K": [null, 0.89, 8.3, null], "600 K": [0.087, 0.87, 8.2, null], "900 K": [0.085, 0.84, 8.1, null]}}, "fermi_level_above_the_conduction_band_bottom_eV": {"300 K": [-0.04, 0.04, 0.22, null], "600 K": [-0.13, 0.0, 0.21, null], "900 K": [-0.25, -0.06, 0.19, null]}, "conductivity_mass_in_electron_masses": {"300 K": [0.34, 0.34, 0.37, null], "600 K": [0.35, 0.35, 0.37, null], "900 K": [0.36, 0.36, 0.38, null]}, "seebeck_mass_in_electron_masses": {"300 K": [0.33, 0.33, 0.34, null], "600 K": [0.34, 0.34, 0.34, null], "900 K": [0.34, 0.34, 0.35, null]}, "highest_power_factor_over_relaxation_time_1e10_W_per_m_K2_s": {"300 K": null, "600 K": 6.6, "900 K": 12}, "doping_at_that_power_factor_per_cm3": {"300 K": null, "600 K": 5e+19, "900 K": 9e+19}, "seebeck_coefficient_at_that_power_factor_microvolt_per_K": {"300 K": null, "600 K": -133, "900 K": -134}, "gap_of_these_bands_eV": 3.75}, "ground_state": {"method": "r²SCAN", "program": "dft", "energy_above_hull_meV_per_atom": 43, "magnetic_order": "none"}, "notes_on_the_results": {"notes": ["The bands have a gap of 3.75 eV, against a gap of 3.74 eV without spin–orbit coupling.", "Within 0.3 eV of their bottom, the conduction bands have minima at Γ (one valley).", "The sums count the calculated bands' states within 1.2 eV of the band edges, with BoltzTraP2's limit on the Fermi function's argument (fd._FD_XMAX) set to 60. For the second set, our script finds the mean squared velocity at each energy in bins of 0.005 meV, on up to eight randomly shifted k-meshes.", "BoltzTraP2 interpolated the bands from 683 k-points that symmetry leaves distinct, and misses further points near the edges by about 1 meV. The crystal's lattice planes lie up to 9.8 Å apart, so each k-point near a band edge was put on a line of 12 across the zone, at right angles to those planes. As a check, the sums were repeated with lines of half as many, and with a Fourier series that is smoother from one line to the next, each time with other random shifts. That changes the given tables of Seebeck coefficients and conductivities by 5% or less, with a coefficient's size taken as at least 86 μV/K and at most 500. Any that it changes by over 5%, or doesn't give, is null, as is an axis's coefficient wherever its conductivity is. So is any mass or power factor that rests on one, or itself changes by over 10%, or whose best doping isn't settled.", "A Seebeck coefficient is also null where the Fermi level would lie over 0.5 eV beyond the gap, which wasn't calculated.", "The remaining notes are on the crystal's structure and ground state.", "The crystal lies 43 meV per atom above another structure of this formula, one from Alexandria in space group P4_122."]}, "run_times": {"this_property": ["r²SCAN+SOC single point with band energies, 3 runs (14 atoms, 64 k-points): from 13 s (bands at 40 k-points) to 35 s (bands at 152 k-points) on 16 vCPUs (Intel Xeon), summing to 62 s.", "r²SCAN+SOC single point with band energies, 2 runs (14 atoms, 64 k-points): 25 s (bands at 235 k-points) and 57 s (bands at 234 k-points) on 16 vCPUs (Intel Xeon).", "BoltzTraP2, band interpolation and Boltzmann transport, 3 runs (14 atoms, 14 bands): from 23 s to 29 s (both of those: 683 irreducible k-points) on 4 vCPUs (AMD EPYC), summing to 77 s.", "BoltzTraP2, band interpolation and search for valleys (14 atoms, 14 bands, 220 irreducible k-points): 4 s on 4 vCPUs (AMD EPYC).", "Together these used 44 vCPU-minutes."]}}